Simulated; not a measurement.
{"formula": "Zn5SeS4", "space_group": "I-4m2", "property": "relaxed structure and formation energy", "method": {"name": "r²SCAN", "program": "dft", "known_error": "On compounds other than oxides and halides in our tests, it missed measured formation enthalpies by 0.06 eV per atom and volumes by 1.6% on average. Its competing phases and elements may have used any of our builds. Put on one zero, their energies agreed within 0.13 meV per atom in nine of ten, but about one magnetic run in fifty ended in another state."}, "notes": ["A learned potential took the relaxation's first steps, and DFT finished it. No distortion of lower symmetry was looked for, except any that an order of spins or orbitals brings, so the crystal may be unstable against one.", "The hull is built from a list of measured and predicted phases of these elements, in the same method. Most of those were relaxed by a learned potential and then loosely by DFT, which in a few left the potential's cell as it was.", "A label such as Zn1 counts that element's sites, in the structure's order.", "The formation energy is relative to hcp Zn, trigonal Se and orthorhombic S₈.", "Our list of phases has no other structure of this formula, so none was compared.", "The relaxed crystal is itself among the listed phases, one from the Materials Project.", "The gap in r²SCAN is typically 20 to 30% too narrow, by our tests."], "structure": {"cell": {"a": 3.851, "c": 27.201}, "sites": [["Zn", "2a", 0, 0, 0], ["Zn", "4e", 0, 0, 0.1957], ["Zn", "4e", 0, 0, 0.4022], ["Se", "2c", 0, 0.5, 0.25], ["S", "4f", 0, 0.5, 0.0489], ["S", "4f", 0, 0.5, 0.6468]], "relaxed_in": "r²SCAN", "before_relaxation": {"source": "a calculated one from the Materials Project", "space_group": "I-4m2", "cell": {"a": 3.848, "c": 27.206}, "sites": [["Zn", "2a", 0, 0, 0], ["Zn", "4e", 0, 0, 0.1956], ["Zn", "4e", 0, 0, 0.4023], ["Se", "2c", 0, 0.5, 0.25], ["S", "4f", 0, 0.5, 0.0488], ["S", "4f", 0, 0.5, 0.6466]]}}, "values": {"formation_energy_eV_per_atom": -0.95, "energy_above_hull_meV_per_atom": 6, "cohesive_energy_eV_per_atom": 3.12, "band_gap_eV": 2.43, "gap_is_direct": true, "least_direct_gap_eV": 2.43, "density_g_per_cm3": 4.4, "volume_Å3_per_atom": 20.17, "magnetic_order": "none", "dimensions_of_bonding": 3, "is_polar": false, "nearest_neighbours_Å": {"Zn–S": 2.34, "Zn–Se": 2.43}, "neighbours": {"Zn1": "4 S at 2.34 Å [ZnS₄ tetrahedron]", "Zn2": "2 S at 2.34 Å and 2 Se at 2.43 Å [ZnS₂Se₂ tetrahedron]", "Zn3": "4 S at 2.34 Å [ZnS₄ tetrahedron]", "Se": "4 Zn at 2.43 Å", "S1": "4 Zn at 2.34 Å", "S2": "4 Zn at 2.34 Å"}, "shortest_distances_of_other_pairs_Å": {"Zn–Zn": 3.81}, "lowest_mixture_of_other_formulas": [{"formula": "ZnS", "space_group": "F-43m", "share_of_atoms": 0.8, "formation_energy_eV_per_atom": -0.982, "structure_is_from": "the Materials Project"}, {"formula": "ZnSe", "space_group": "F-43m", "share_of_atoms": 0.2, "formation_energy_eV_per_atom": -0.851, "structure_is_from": "the Materials Project"}], "energy_above_that_mixture_meV_per_atom": 6}, "notes_on_the_results": {"notes": ["Through their 4 S, Zn1 and Zn3 each share corners with 12 Zn (Zn–S–Zn 109 to 111°). Through its 2 Se and 2 S, Zn2 shares corners with 12 Zn (Zn–S/Se–Zn 105 to 112°).", "No moments survive from a start with parallel spins.", "The band gap is direct, at Γ."]}, "run_times": {"relaxation_and_ground_state": ["The learned potential PET-MAD, first guess at the structure, which DFT may not use (10 atoms): 12 s on 4 vCPUs (AMD EPYC).", "r²SCAN single point, 2 runs (10 atoms): 12 s (49 k-points, spin-polarised) and 15 s (200 k-points) on 4 vCPUs (AMD EPYC).", "r²SCAN relaxation (10 atoms, 49 k-points, 4 steps): 13 s on 4 vCPUs (AMD EPYC).", "r²SCAN single point with band energies, 2 runs (10 atoms, 49 k-points): 7 s (bands at 3 k-points) and 21 s (bands at 44 k-points) on 4 vCPUs.", "Together these used 5.3 vCPU-minutes."]}}